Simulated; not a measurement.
{"formula": "K2S3O6", "space_group": "Pnma", "property": "refractive index and optical absorption", "method": {"name": "r²SCAN by independent particles, moved to HSE06's gap, without excitons, local fields, phonons or spin–orbit coupling", "program": "dft", "known_error": "In our tests on 54 crystals with direct gaps over 1.2 eV, it missed the refractive index measured below the gap by 3% on average, while Abbe numbers were about a quarter too high, and absorption near the edge was often only half the measured."}, "notes": ["Local fields, which are strong in a molecule or a molecular ion, would lower the index most along its bonds, and can halve the birefringence.", "The remaining notes are on the crystal's structure and ground state.", "The gap in r²SCAN is typically 20 to 30% too narrow, by our tests."], "caution": "The crystal's structure or ground state is in some doubt; see the notes after the results.", "structure": {"cell": {"a": 9.819, "b": 5.726, "c": 13.688}, "sites": [["K", "4c", 0.1322, 0.25, 0.0906], ["K", "4c", 0.1766, 0.25, 0.7607], ["S", "4c", 0.0313, 0.25, 0.3216], ["S", "4c", 0.0929, 0.25, 0.4699], ["S", "4c", 0.3053, 0.25, 0.4697], ["O", "4c", 0.3255, 0.25, 0.5757], ["O", "4c", 0.3838, 0.25, 0.1651], ["O", "8d", 0.0828, 0.0375, 0.2761], ["O", "8d", 0.1445, 0.5381, 0.9227]], "relaxed_in": "r²SCAN", "starting_structure": "a measured one from the Crystallography Open Database"}, "values": {"refractive_index_at_long_wavelengths": 1.64, "electronic_permittivity": 2.7, "refractive_index_at_589_nm": 1.67, "refractive_index_at_589_nm_by_polarisation": {"along a": 1.71, "along b": 1.6, "along c": 1.69}, "birefringence_at_long_wavelengths": 0.103, "birefringence_at_589_nm": 0.114, "abbe_number": 44, "onset_of_direct_absorption_at_1_per_μm_eV": 5.37, "onset_above_band_gap_eV": 0.3, "onset_of_direct_absorption_at_10_per_μm_eV": 6.8, "direct_absorption_at_589_nm_per_μm": 0, "efficiency_of_an_ideal_solar_cell_0.5_μm_thick_by_direct_absorption_percent": 0.0}, "measured": ["Measured: refractive index 1.602 (K5_1 type, at 589 nm, greatest principal value).", "Measured: refractive index 1.5641 (K5_1 type, at 589 nm, middle principal value).", "Measured: refractive index 1.4934 (K5_1 type, at 589 nm, least principal value)."], "ground_state": {"method": "r²SCAN", "program": "dft", "energy_above_hull_meV_per_atom": 41, "magnetic_order": "none"}, "notes_on_the_results": {"notes": ["Every transition is moved up by 1.02 eV, which makes the least direct gap 5.07 eV, as in HSE06. That is also its band gap.", "The transition across r²SCAN's least direct gap, at Γ, is forbidden or nearly so: its Kane energy 2|p|²/m is under 0.01 eV. The first transition at that point whose mean Kane energy is 1 eV or more lies 1.92 eV higher.", "Direct absorption that is under 1 per μm, but can still matter in a thick piece, begins at the least direct gap of 5.07 eV.", "Some polarisation reaches 1 per μm at 5.27 eV, and at 6.48 eV all of them do, a spread of 1.21 eV. By axis, it is first reached at 5.27 eV along a, 5.36 eV along b and 6.48 eV along c. In between, the strongest absorption falls back to 1.9 per μm, at 6.48 eV.", "Up to 12 eV, the mean ε₂, smoothed by 0.1 eV, has 6 peaks, of which the lowest in energy and the most prominent are 0.25 at 6.1 eV, 4.1 at 7.1 eV, 5.1 at 7.7 eV and 3.4 at 11.3 eV.", "The onsets share the error of HSE06's gap. In our tests on crystals other than halides to which it gave 4 to 6 eV, HSE06 missed 14 measured band gaps by 0.4 eV on average, nearly always too narrow, and 28 edges of absorption by as much, either way.", "The remaining notes are on the crystal's structure and ground state.", "The crystal's relaxation moved far from the starting structure."]}, "run_times": {"this_property": ["HSE06 single point with band energies (44 atoms, 8 k-points, bands at 4 k-points): 38 s on 32 vCPUs (AMD EPYC).", "r²SCAN single point with independent-particle optics (44 atoms, 30 k-points, 297 bands, k·p interpolation between the k-points): 65 s on 16 vCPUs (AMD EPYC).", "r²SCAN single point with independent-particle optics (44 atoms, 30 k-points, 1 k-point for the optics, 83 empty bands): 25 s on 16 vCPUs (AMD EPYC).", "Together these used 44 vCPU-minutes."]}}